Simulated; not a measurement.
{"formula": "Cu0.733Pd0.267RhO2", "space_group": "R-3m", "property": "random alloy", "of": {"alloy": "Cu1-xPdxRhO2", "x": 0.267}, "method": {"name": "r²SCAN on a special quasirandom cell of 60 atoms, at 0 K and without the entropy of mixing", "program": "The DFT code, and icet 4.0 for the arrangement", "known_error": "We have no test on such alloys, and in our tests on eight alloys of two metals, the mixing energy missed the measured or fitted one by 17 meV per atom on average, and by 48 in Cu–Au."}, "notes": ["In our tests on metals, r²SCAN made strong magnets' moments 14% too large on average, and gave moments to many that have no magnetic order, which can also shift a mixing energy.", "Without a U, r²SCAN's gap in a compound with moments on an open d shell can be several times too narrow, or missing.", "The cell holds only 4 Pd atoms, so it is a rough stand-in for a random alloy.", "The distances are means over each shared site's 2 nearest atoms.", "The formation energy is relative to fcc Cu, fcc Pd (ferromagnetic in r²SCAN, unlike the real metal; the moments lower that metal by about 10 meV per Pd atom), fcc Rh and O₂ molecules.", "r²SCAN binds monovalent Cu in oxides too weakly against divalent Cu and the metal, by about 0.1 eV for each Cu atom in our test against measurement. So it makes Cu₂O unstable against CuO and Cu, though the real one is stable."], "caution": "Some of these results are doubtful; see the notes after them.", "structure": {"cell": {"a": 3.071, "c": 17.342}, "sites": [[{"Cu": 0.733, "Pd": 0.267}, "3a", 0, 0, 0], ["Rh", "3b", 0, 0, 0.5], ["O", "6c", 0, 0, 0.1082]], "relaxed_in": "r²SCAN", "starting_structure": "one between the relaxed CuRhO2 and PdRhO2, both begun in the structure of CuRhO2, which is a measured one from the Crystallography Open Database"}, "values": {"mixing_energy_meV_per_atom": 17.0, "interaction_parameter_eV_per_shared_site": 0.349, "formation_energy_eV_per_atom": -0.767, "net_spin_moment_μB_per_atom": 0.0, "mean_sizes_of_spin_moments_in_atomic_spheres_μB": {"Pd": 0.1}, "density_g_per_cm3": 7.38, "volume_Å3_per_atom": 11.81, "volume_above_vegards_law_percent": 0.1, "mean_nearest_neighbour_distances_Å": {"Cu–O": 1.85, "Pd–O": 1.97}}, "ground_state": {"method": "r²SCAN", "program": "dft", "energy_above_hull_meV_per_atom": 17}, "notes_on_the_results": {"notes": ["The cell has no gap in r²SCAN, so HSE06 wasn't run.", "The mixing energy takes the end members on the cell's own k-points, and would be 16.9 meV per atom with them on their usual meshes. In our tests on small cells of metals, the k-points left errors of up to 4 meV per atom in the mixing energy.", "Neither end member was found to have moments, and the cell was started with parallel spins on Pd. Another cell, which was started without spin, gave a mixing energy of 17.2 meV per atom, at x = 0.267. No other start was tried, so a lower state may exist.", "The structure is the supercell's average, in CuRhO2's symmetry, and the atoms lie up to 0.16 Å from its sites. A learned potential took the relaxation's first steps, and DFT finished it."]}, "run_times": {"this_property": ["r²SCAN single point, 5 runs: from 4 s (4 atoms, 196 k-points, light settings) to 7 s (8 atoms, 100 k-points, spin-polarised, light settings) on 4 vCPUs (AMD EPYC), summing to 28 s.", "r²SCAN relaxation (4 atoms, 256 k-points, 5 steps): 7 s on 4 vCPUs (AMD EPYC).", "r²SCAN single point with band energies, 3 runs (4 atoms, 256 k-points): from 4 s (bands at 24 k-points) to 7 s (bands at 152 k-points) on 4 vCPUs (AMD EPYC), summing to 17 s.", "The learned potential PET-MAD, first guess at the structure, which DFT may not use (4 atoms): 19 s on 4 vCPUs (AMD EPYC).", "r²SCAN single point, 8 runs: from 5 s (4 atoms, 256 k-points, spin-polarised) to 10 s (8 atoms, 200 k-points, spin-polarised, light settings) on 4 vCPUs (AMD EPYC), summing to 58 s.", "r²SCAN single point, 4 runs: from 14 s (4 atoms, 2,250 k-points) to 6.8 min (60 atoms, 150 k-points, spin-polarised) on 16 vCPUs (AMD EPYC), summing to 11 min.", "r²SCAN relaxation (4 atoms, 800 k-points, 5 steps): 8 s on 4 vCPUs (AMD EPYC).", "r²SCAN relaxation, 4 runs: from 11 s (4 atoms, 5,324 k-points, 4 steps) to 14 min (60 atoms, 4×4×4 k-mesh, spin-polarised, 5 steps) on 16 vCPUs (AMD EPYC), summing to 24 min.", "r²SCAN single point with band energies (4 atoms, 1,323 k-points, bands at 438 k-points): 15 s on 4 vCPUs (AMD EPYC).", "The learned potential PET-OMat, relaxations of the shaken end members, with the choice of their supercell (60 atoms): 30 s on 4 vCPUs (AMD EPYC).", "icet and the learned potential PET-OMat, search for a special quasirandom structure, and its relaxation to start DFT from (60 atoms): 28 s on 4 vCPUs (AMD EPYC).", "Together these used 9.6 vCPU-hours.", "Its runs, timed or not, include those on its pure end members."]}}